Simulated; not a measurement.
{"title": "Selective deposition: MoCl₅ [molybdenum pentachloride] on a layer of the inhibitor SiMe₂(NMe₂)₂ [bis(dimethylamino)dimethylsilane] on amorphous MoO₃ with 4.1 OH per nm² (a model of molybdenum's native oxide)", "layer": {"each_molecule_binds_by": "SiMe₂(NMe₂)₂ + H* → SiC₄H₁₂N* + C₂H₇N", "molecules_in_the_full_cell": 3, "molecules_per_nm2": 2.0, "note": "The layer is taken as given here, whether or not it would form and last at a process's temperature."}, "notation": "A star marks what is bound to the surface, and an inhibitor's group is written as its formula in square brackets.", "series": [{"series": "Selective deposition: MoCl₅ [molybdenum pentachloride] on a layer of SiMe₂(NMe₂)₂ [bis(dimethylamino)dimethylsilane] on each surface", "what_changes": "the surface"}, {"series": "Selective deposition: each precursor on a layer of SiMe₂(NMe₂)₂ [bis(dimethylamino)dimethylsilane] on amorphous MoO₃ with 4.1 OH per nm² (a model of molybdenum's native oxide)", "what_changes": "the precursor"}, {"series": "Selective deposition: MoCl₅ [molybdenum pentachloride] on a layer of each inhibitor on amorphous MoO₃ with 4.1 OH per nm² (a model of molybdenum's native oxide)", "what_changes": "the inhibitor"}], "method": {"slab": "The slab is a free film of fixed area, which a learned potential quenched from the melt, gave three split water molecules on top, and annealed. r²SCAN+rVV10 then relaxed it, and found no lower form in three anneals of 2 ps from 600 K. Its lower part is held, and its back is bare. Learned potentials proposed the layer's packing. For this record DFT relaxed all but the 43 held atoms of the slab's 156 (Mo₂₄Si₃C₁₂H₃₉N₃O₇₅), in a periodic cell of 13.00 by 13.00 Å at 120° (1.46 nm²) that is 32.5 Å high. Those atoms and that height are the full layer's.", "dft": "Plane-wave PAW DFT, with a cutoff of 540 eV (around which the plane waves fade out), the Γ point alone, Gaussian smearing of 0.01 eV and a dipole correction. Each gas is one molecule in a box, at the same cutoff. Structures were converged on r²SCAN+rVV10's own forces, to 0.05 eV/Å, or at worst 0.1, unless a doubt says otherwise, by our optimiser, in which a learned potential only chooses the next point. Each energy is then a single point with a search for lower electronic states, magnetic ones included. The values in HSE06-D3(BJ), optB88-vdW and rev-vdW-DF2 are such single points on r²SCAN+rVV10's structures, and not those methods' own minima or saddles.", "search": "The structures were proposed by the potential PET-MAD (PET-MAD-S 1.6, learned from r²SCAN without spin), with D3(BJ) added. For binding, the whole precursor was dropped on the layer from up to 32 starts, and the lowest were briefly annealed with the layer. A reaction's own start counts as bound too, unless the potential's way in to it has a hump that would hinder it. A lower start behind such a hump is noted, or listed as a reaction if it binds by over 1.8 eV. Each search's energies count from the lowest, in DFT, of a few forms of the layer alone, among them any lower one that it had itself made. These reactions were searched, unless a note says otherwise: the sort that is fastest on the clean face and up to two others, at the roomiest places that the layer leaves, and the likeliest of a few sorts of attack on the inhibitor. For each, the precursor was lowered into the layer from up to 32 starts, held with its bonds half made, and annealed. The lowest structures were climbed to saddles, or scanned along those bonds. Where the top was low, the precursor was also drawn back out by stages, to look for a higher point on its way in. DFT then converged the best path's top and its products, but didn't follow the path between them. A saddle has a negative curvature in DFT along the reacting bonds, and may have soft unstable motions besides. Where none was reached, the top is a structure that springs held, without the springs' energy, which can lie above or below the true saddle. Where the way in has a top too, the values are for the one whose free energy at 500 K is estimated to be higher, and each rate takes whichever is higher by its own method and temperature. Where DFT's top came out low enough for the way in to matter, that way was searched again, and its hump is given if DFT has it over 0.1 eV above the top. A second learned potential also annealed some of the best structures, and its structure is used where DFT found that clearly lower. A lower pose or path, or another reaction altogether, may exist.", "warnings": "The optimiser's points go through the program's interface for dynamics, which can warn of a trajectory's energy whenever the search jumps to an unrelated structure. A real change of electronic state at a given structure shows against its single point, and is then listed as a doubt.", "states": "All of these are r²SCAN+rVV10's, unless a key names another method. An atom's number is its place in the cell, and a bonded neighbour is any atom within about 1.3 times the sum of the covalent radii, which at a saddle can be a mere contact. Energies count from the surface before the step, with any arriving gas far away. Atoms' moments are Hirshfeld's. A slab's gap and edges are those of the whole thin slab at its k-points, surface states and underside included, so they aren't the material's own. The dipole is the whole cell's, and is positive where its positive end is on top. The room above a site is the mean distance to the inhibitors' nearest heavy atom from points 1.5, 3 and 4.5 Å above it, each counted up to 6 Å. Positions are those of the precursor and the atoms that hold it, with the vacuum along +z.", "rates": "Rates are by transition-state theory, from each named method's energies on r²SCAN+rVV10's structures, with a value for each temperature. The spread is the range of the methods' logarithms. rev-vdW-DF2 and optB88-vdW are close kin, so their agreement shows little. Gases are ideal, with their translation, rigid rotation, symmetry number and spin. Calculated vibrations are r²SCAN+rVV10's harmonic ones, of the whole molecule and of the surface's light atoms that it engages. A small imaginary one counts as real, and any under 50 cm⁻¹ is raised to that. Vibrations from the clean face are r²SCAN+rVV10's harmonic ones for the same sort of state without the inhibitor, so they leave out any entropy that crowding takes. Estimated vibrations come from a rule of ours, which turns a gas's rigid motions into soft vibrations and is fitted to calculated ones, so their prefactors are only typical ones. On 919 calculated states, most of them outside that fit, it misses the free energy's thermal part by 12% on average (about 13-fold in a rate at 280 °C), and by far more with bulky ligands, so it's shifted to match a like calculated state where there is one. Every site is taken to cover 0.2 nm², to match the calculated one, to ignore its neighbours and to trap each molecule that strikes it while it's empty. Desorption follows from that by detailed balance. “At once” marks a constant over kT/h, about 10¹³ s⁻¹, where this theory fails and no spread is given. A reaction's rate is how fast an unreacted site is converted for good, if that were its only reaction. A product can fall back until its by-product leaves, or until a further step uses it up, which is assumed to take a second. Only the time that a site spends unreacted is counted, so a rate can exceed that step's. The rate includes the wait for a molecule, so it can't exceed the collisions, and methods that all reach that limit may still differ on the barrier. Tunnelling, other conformers and a weakly bound molecule's free gliding are left out, so the spread isn't the whole error. These are single steps on an ideal face, and not rates of growth."}, "known_errors": ["This method's transition states missed our check against measurements: r²SCAN+rVV10 put 18 of 19, mostly of small molecules on silicon and metals, lower against the gas than experiments do, and was off by 0.38 eV on average (76% of their mean size, or 3.7 decades in a rate at 250 °C), and rev-vdW-DF2 by 0.30 eV (59%). A second check judged r²SCAN+rVV10's mean errors by pass marks that we fixed beforehand. Its measurements are mostly of small molecules, and its desorptions mostly of weakly bound ones, near 200 K. The 55 free-energy barriers to desorption from metals were 22% off, mostly too high, which passes, but is no better than guessing one value for all (rev-vdW-DF2 was 30% off, mostly too low, and misses). Without Au and Ag r²SCAN+rVV10's error is 32%, which would miss. The 31 on bare oxides and graphite were 18% off, which passes (rev-vdW-DF2 was 29% off, and misses). The 20 prefactors of desorption were 1.5 decades off, mostly too high, which only just passes, but is no better than guessing one value for all. The 16 free-energy barriers to a first reaction on metals were 26% off, mostly too low, which misses (rev-vdW-DF2 was 26% off, mostly too low, and misses). The 14 free-energy barriers to a layer's decomposition on metals were 51% off, mostly too high, which misses, and is no better than guessing one value for all (rev-vdW-DF2 was 50% off, and misses). The worst was four times too high, in a perfect layer that left its fragments no free site, and 3 more layers gave no value. The 10 chances that a precursor reacts at a collision were 4.2 decades off, too high in 8, which misses, and is no better than guessing one value for all (rev-vdW-DF2 was 4.0 decades off, too high in 8, and misses). About half of those references are our estimates from the dose that saturates a face, whereas the calculation is for its best site. The 12 chances that H₂ or CH₄ reacts at a collision with a metal were 1.6 decades off, too high in 12, which passes (rev-vdW-DF2 was 1.0 decades off, too high in 10, and passes). The 43 full layers' densities were 27% off, which misses. On metals the outcome was right for 42 of 43 molecules that react on heating, and 18 of 27 that leave whole, which misses. Another 5 of its slowest cases hadn't ended. No rate was checked for a precursor of Mo, Ru or Hf, on a native oxide, or for any precursor on a layer.", "The layer is one packing in a small periodic cell, on an ideal slab, and a missing molecule repeats in every cell. A real layer has a range of gaps, and boundaries and dirt, and can spread aside to make room. A co-reactant can also change it, as by hydrolysing a silane's remaining ligands. So these numbers don't say whether a real film grows. No barrier in a layer has been checked against a measurement.", "Forty cases on layers were searched again, from another seed and with twice the effort. In r²SCAN+rVV10, 76 bound states moved by 0.06 eV on average (5% of the binding), and three were lower by 0.2 to 0.9 eV. 126 reactions' tops moved by 0.15 eV (13% of their mean distance from the gas's level): 12 were lower by 0.2 to 1.3 eV, and 14 higher by 0.2 to 1.0. So the fastest rate at 250 °C moved over a hundredfold on 17 of 75 faces. Both searches share their potentials and their rules for sites, and can miss the same path.", "Outside the rates, energies are electronic ones, extrapolated to no smearing, with no zero-point, thermal or entropy terms and no spin–orbit coupling. They hold for this slab and coverage, and the slab's size wasn't varied for this case.", "These are calculated steps on ideal slabs, and no forecast of whether or where a film grows, even where the methods agree. A rule that we built on such steps called 22 of 50 published cases of selective deposition rightly (44%), where always saying “no selectivity” gets 25."], "doubts": ["This is one patch of 1.5 nm² of one glass, whose sites differ from each other and from other patches'. It has a hollow about 5 Å deep. All of its Mo is Mo(VI), where a real native oxide has lower oxides and the metal beneath it, which can take or give electrons."], "on_the_full_layer": {"doubts": ["Some of these results are doubtful; see the notes after them."], "the_layer_alone": {"room_above_the_roomiest_site_Å": 3.7, "gap_eV": {"r²SCAN+rVV10": 0.39, "HSE06-D3(BJ)": 1.11}, "band_edges_from_the_vacuum_eV": {"r²SCAN+rVV10": {"highest_filled": -5.06, "lowest_empty": -4.67}, "HSE06-D3(BJ)": {"highest_filled": -5.66, "lowest_empty": -4.55}}, "dipole_e_Å": 1.36}, "binding": {"doubts": ["Some of these results are doubtful; see the notes after them."], "value": {"quantity": "adsorption energy of the whole precursor, which is negative where it binds", "eV": {"r²SCAN+rVV10": -0.86, "HSE06-D3(BJ)": -0.85, "optB88-vdW": -0.92, "rev-vdW-DF2": -0.73}, "agreement": "The slab's 4 methods with dispersion agree on the sign, and span 0.19 eV, or 22% of r²SCAN+rVV10's value."}, "held_by": "bonding of its Mo to an inhibitor's N", "shortest_distances_Å": {"its Mo to an inhibitor's N": 2.44}, "height_of_its_Mo_above_the_undisturbed_layer's_highest_heavy_atom_Å": 1.2, "bader_charge_of_the_bound_molecule_e": -0.21, "notes": ["HSE06-D3(BJ)'s values are less sure, since the program warned of the bound precursor and the layer alone (dispersion reference change)."], "notes_on_the_results": {"doubts": ["The relaxation of the bound precursor stopped short, with a largest force of 0.11 eV/Å, so its energy is too high."]}}, "reactions": [{"sort": "exchange of its Cl with the face's O–H", "equation": "O–H* + MoCl₅ → O–MoCl₄* + HCl"}, {"sort": "scission of its Mo–Cl bond", "equation": "MoCl₅ → MoCl₄* + Cl*", "outcome": "DFT converged a saddle. On the way in between the inhibitors, the potential found no hump that lay above both its own top of the reaction and a level 1.1 eV under the gas.", "doubts": ["Some of these results are doubtful; see the notes after them."], "values": [{"quantity": "energy of the saddle, from the layer and the gas apart", "eV": {"r²SCAN+rVV10": -0.83, "HSE06-D3(BJ)": -0.46, "optB88-vdW": -0.94, "rev-vdW-DF2": -0.63}, "agreement": "The slab's 4 methods with dispersion agree on the sign, and span 0.48 eV, or 58% of r²SCAN+rVV10's value."}, {"quantity": "barrier, from the bound precursor to the saddle", "eV": {"r²SCAN+rVV10": 0.03, "HSE06-D3(BJ)": 0.39, "optB88-vdW": -0.03, "rev-vdW-DF2": 0.1}, "agreement": "The slab's 4 methods with dispersion lie on both sides of zero, and span 0.42 eV."}, {"quantity": "that top less the same reaction's on the clean face, each from its own reactants apart, in its own cell and at its own best site, which needn't be the same one", "eV": {"r²SCAN+rVV10": -0.05, "HSE06-D3(BJ)": -0.03, "optB88-vdW": -0.07, "rev-vdW-DF2": 0.12}, "agreement": "The slab's 4 methods with dispersion disagree on the sign, and span 0.19 eV, about a value near zero."}, {"quantity": "reaction energy with all the products on the surface, from the layer and the gas apart", "eV": {"r²SCAN+rVV10": -1.42, "HSE06-D3(BJ)": -1.27, "optB88-vdW": -1.58, "rev-vdW-DF2": -1.36}, "agreement": "The slab's 4 methods with dispersion agree on the sign, and span 0.31 eV, or 22% of r²SCAN+rVV10's value."}], "notes": ["HSE06-D3(BJ)'s values are less sure, since the program warned of the reaction's top, the products on the surface and the layer alone (dispersion reference change, gap may close)."], "states": [{"state": "the reaction's top", "energy_eV": -0.83, "lengths_Å": {"Mo157–O8": 1.79, "Cl158–Mo13": 2.46, "Mo157–Cl158": 3.11, "O8–Mo13": 2.01}, "height_of_its_Mo_above_the_undisturbed_layer's_highest_heavy_atom_Å": -0.3, "bonded_neighbours_Å": {"O8": "Mo157 1.79, Mo13 2.01", "Mo13": "O3 1.70, O23 1.81, O35 1.90, O8 2.01, O102 2.20, Cl158 2.46", "Mo157": "O8 1.79, Cl161 2.26, Cl162 2.29, Cl160 2.32, Cl159 2.36", "Cl158": "Mo13 2.46"}, "bader_charges_e": {"O8": -0.97, "Mo13": 2.74, "Mo157": 2.2, "Cl158": -0.6}, "moments_muB": {"cell": 1.0, "Mo157": 0.85, "N113": -0.17}, "gap_eV": {"r²SCAN+rVV10": 0.08, "HSE06-D3(BJ)": 0.26}, "dipole_e_Å": 0.69}, {"state": "the products on the surface", "energy_eV": -1.42, "lengths_Å": {"Mo157–O8": 1.66, "Cl158–Mo13": 2.3, "Mo157–Cl158": 4.41, "O8–Mo13": 3.42}, "height_of_its_Mo_above_the_undisturbed_layer's_highest_heavy_atom_Å": 1.2, "bonded_neighbours_Å": {"O8": "Mo157 1.66", "Mo13": "O3 1.69, O35 1.79, O23 1.82, O102 2.17, Cl158 2.30", "Mo157": "O8 1.66, Cl161 2.31, Cl162 2.31, Cl160 2.32, Cl159 2.32", "Cl158": "Mo13 2.30"}, "bader_charges_e": {"O8": -0.74, "Mo13": 2.67, "Mo157": 2.29, "Cl158": -0.49}, "moments_muB": {"cell": -1.0, "Mo45": -0.66, "Mo157": 0.44, "N131": -0.16, "N113": -0.13}, "gap_eV": {"r²SCAN+rVV10": 0.01, "HSE06-D3(BJ)": 0.04}, "dipole_e_Å": 0.8}], "notes_on_the_results": {"doubts": ["Its saddle wasn't followed down to the reactants and the products.", "Its product has a MoOCl₄ with no bond to the face or the layer. Whether that would stay wasn't calculated.", "The search drew one of the face's own O atoms 2.3 Å up in the products, and the energies include that. No barrier to that was calculated."]}}, {"sort": "an attack across the Si–O bond that anchors the inhibitor", "equation": "O–[C₄H₁₂NSi]* + MoCl₅ → O–MoCl₄* + [C₄H₁₂NSi]Cl", "outcome": "DFT converged a saddle, which in the learned potential leads from the whole precursor to the products. On the way in between the inhibitors, the potential found no hump that lay above both its own top of the reaction and a level 1.1 eV under the gas.", "values": [{"quantity": "energy of the saddle, from the layer and the gas apart", "eV": {"r²SCAN+rVV10": -0.03, "HSE06-D3(BJ)": -0.08, "optB88-vdW": -0.13, "rev-vdW-DF2": 0.11}, "agreement": "The slab's 4 methods with dispersion disagree on the sign, and span 0.24 eV."}, {"quantity": "barrier, from the bound precursor to the saddle", "eV": {"r²SCAN+rVV10": 0.83, "HSE06-D3(BJ)": 0.77, "optB88-vdW": 0.79, "rev-vdW-DF2": 0.83}, "agreement": "The slab's 4 methods with dispersion span 0.06 eV, or 7% of r²SCAN+rVV10's value."}, {"quantity": "reaction energy with all the products on the surface, from the layer and the gas apart", "eV": {"r²SCAN+rVV10": -0.48, "HSE06-D3(BJ)": -0.6, "optB88-vdW": -0.57, "rev-vdW-DF2": -0.28}, "agreement": "The slab's 4 methods with dispersion agree on the sign, and span 0.32 eV, or 67% of r²SCAN+rVV10's value."}, {"quantity": "reaction energy with its last product in the gas, from the layer and the gas apart", "eV": {"r²SCAN+rVV10": -0.22, "HSE06-D3(BJ)": -0.37, "optB88-vdW": -0.14, "rev-vdW-DF2": -0.18}, "agreement": "The slab's 4 methods with dispersion agree on the sign, and span 0.23 eV, or 105% of r²SCAN+rVV10's value."}], "notes": ["HSE06-D3(BJ)'s values are less sure, since the program warned of the reaction's top, the products on the surface, the surface without what leaves and the layer alone (dispersion reference change)."], "states": [{"state": "the reaction's top", "energy_eV": -0.03, "lengths_Å": {"Si139–Cl158": 2.23, "Mo157–O23": 1.89, "Si139–O23": 2.0, "Mo157–Cl158": 2.62}, "height_of_its_Mo_above_the_undisturbed_layer's_highest_heavy_atom_Å": 0.0, "other_changes_among_the_surface's_own_bonds": "Mo13–N149 formed, and Mo13–O102 parted", "bonded_neighbours_Å": {"O23": "Mo157 1.89, Mo13 2.07, Si139 2.00", "Si139": "C140 1.85, C144 1.88, N149 1.86, O23 2.00, Cl158 2.23", "Mo157": "O23 1.89, Cl159 2.26, Cl160 2.27, Cl161 2.33, Cl162 2.33, Cl158 2.62", "Cl158": "Si139 2.23, Mo157 2.62"}, "bader_charges_e": {"O23": -1.2, "Si139": 2.99, "Mo157": 2.21, "Cl158": -0.68}, "moments_muB": {"cell": 1.0, "Mo157": 0.81}, "gap_eV": {"r²SCAN+rVV10": 0.03, "HSE06-D3(BJ)": 0.8}, "dipole_e_Å": 0.99}, {"state": "the products on the surface", "energy_eV": -0.48, "lengths_Å": {"Si139–Cl158": 2.05, "Mo157–O23": 1.75, "Si139–O23": 3.05, "Mo157–Cl158": 3.79}, "height_of_its_Mo_above_the_undisturbed_layer's_highest_heavy_atom_Å": -0.1, "other_changes_among_the_surface's_own_bonds": "Mo13–N149 formed, and Mo13–O102 parted", "bonded_neighbours_Å": {"O23": "Mo157 1.75, Mo13 2.09", "Si139": "C140 1.84, C144 1.84, N149 1.86, Cl158 2.05", "Mo157": "O23 1.75, Cl160 2.26, Cl159 2.28, Cl161 2.34, Cl162 2.35", "Cl158": "Si139 2.05"}, "bader_charges_e": {"O23": -0.99, "Si139": 2.98, "Mo157": 2.22, "Cl158": -0.78}, "moments_muB": {"cell": 1.0, "Mo157": 0.79}, "gap_eV": {"r²SCAN+rVV10": 0.03, "HSE06-D3(BJ)": 0.69}, "dipole_e_Å": 0.86}, {"state": "the surface without what leaves", "energy_eV": -0.22, "lengths_Å": {"Mo157–O23": 1.73}, "height_of_its_Mo_above_the_undisturbed_layer's_highest_heavy_atom_Å": -1.9, "bonded_neighbours_Å": {"O23": "Mo157 1.73, Mo13 2.09", "Mo157": "O23 1.73, Cl160 2.29, Cl159 2.31, Cl162 2.31, Cl161 2.35"}, "bader_charges_e": {"O23": -0.96, "Mo157": 2.22}, "moments_muB": {"cell": 1.0, "Mo157": 0.79}, "gap_eV": {"r²SCAN+rVV10": 0.24, "HSE06-D3(BJ)": 0.94}, "dipole_e_Å": 0.6}]}], "rates": {"celsius": [250, 400, 550], "gas_pressure_Pa": 10, "log10_collisions_with_a_site_per_second": [4.1, 4.1, 4.0], "the_whole_molecule": {"vibrations": "estimated", "entropy_of_adsorption_J_per_mol_K_at_400_C_and_1_bar": -199, "desorption": {"log10_prefactor_per_second_at_400_C": 18.3, "arrhenius_activation_energy_eV_at_400_C": {"r²SCAN+rVV10": 0.78, "optB88-vdW": 0.84, "HSE06-D3(BJ)": 0.77}, "log10_rate_constant_per_second": {"r²SCAN+rVV10": [10.8, 12.5, "at once"], "rev-vdW-DF2": [12.1, "at once", "at once"], "optB88-vdW": [10.2, 12.0, 13.2], "HSE06-D3(BJ)": [10.8, 12.5, "at once"], "spread": [1.9, null, null]}}, "log10_share_of_sites_taken_if_it_did_not_react": {"r²SCAN+rVV10": [-6.6, -8.4, -9.5], "rev-vdW-DF2": [-7.9, -9.4, -10.3], "optB88-vdW": [-6.1, -7.9, -9.1], "HSE06-D3(BJ)": [-6.7, -8.4, -9.5], "spread": [1.8, 1.5, 1.2]}}, "reactions": [{"equation": "O–H* + MoCl₅ → O–MoCl₄* + HCl"}, {"equation": "MoCl₅ → MoCl₄* + Cl*", "note": "By r²SCAN+rVV10 at 250 °C its product mostly falls back, so its rate rests on the assumed further step, and would be higher if that is quicker.", "vibrations": "calculated and estimated", "over_its_transition_state_from_the_bound_molecule": {"log10_prefactor_per_second_at_400_C": 13.2, "log10_rate_constant_per_second": {"r²SCAN+rVV10": [12.4, 12.6, 12.7], "rev-vdW-DF2": [11.7, 12.0, 12.3], "optB88-vdW": [12.9, 13.0, 13.0], "HSE06-D3(BJ)": [8.9, 9.8, 10.4], "spread": [4.0, 3.2, 2.6]}}, "log10_rate_per_site_per_second_if_it_were_the_only_reaction": {"r²SCAN+rVV10": [-1.2, -4.2, -6.0], "rev-vdW-DF2": [-1.8, -4.6, -6.4], "optB88-vdW": [0.3, -3.0, -5.1], "HSE06-D3(BJ)": [-2.7, -5.3, -7.0], "spread": [3.0, 2.3, 1.9]}}, {"equation": "O–[C₄H₁₂NSi]* + MoCl₅ → O–MoCl₄* + [C₄H₁₂NSi]Cl, where the inhibitor's group is in square brackets", "vibrations": "calculated and estimated", "over_its_transition_state_from_the_bound_molecule": {"log10_prefactor_per_second_at_400_C": 13.1, "log10_rate_constant_per_second": {"r²SCAN+rVV10": [4.6, 6.5, 7.7], "rev-vdW-DF2": [4.6, 6.5, 7.7], "optB88-vdW": [5.0, 6.8, 8.0], "HSE06-D3(BJ)": [5.2, 7.0, 8.1], "spread": [0.6, 0.5, 0.4]}}, "log10_rate_per_site_per_second_if_it_were_the_only_reaction": {"r²SCAN+rVV10": [-2.0, -1.9, -1.7], "rev-vdW-DF2": [-3.3, -2.9, -2.6], "optB88-vdW": [-1.1, -1.1, -1.1], "HSE06-D3(BJ)": [-1.5, -1.5, -1.4], "spread": [2.2, 1.8, 1.5]}}]}, "notes_on_the_results": {"doubts": ["D3's coefficients for Mo switch near these structures, by a step of about 0.17 eV for each such atom, so HSE06-D3(BJ)'s values are less sure."]}}, "on_the_layer_with_one_molecule_missing": {"doubts": ["Some of these results are doubtful; see the notes after them."], "the_layer_alone": {"room_above_the_roomiest_site_Å": 4.4, "gap_eV": {"r²SCAN+rVV10": 0.34, "HSE06-D3(BJ)": 1.14}, "band_edges_from_the_vacuum_eV": {"r²SCAN+rVV10": {"highest_filled": -5.49, "lowest_empty": -5.15}, "HSE06-D3(BJ)": {"highest_filled": -6.14, "lowest_empty": -5.0}}, "dipole_e_Å": 1.08}, "binding": {"doubts": ["Some of these results are doubtful; see the notes after them."], "value": {"quantity": "adsorption energy of the whole precursor, which is negative where it binds", "eV": {"r²SCAN+rVV10": -1.45, "HSE06-D3(BJ)": -1.44, "optB88-vdW": -1.51, "rev-vdW-DF2": -1.24}, "agreement": "The slab's 4 methods with dispersion agree on the sign, and span 0.27 eV, or 19% of r²SCAN+rVV10's value."}, "held_by": "bonding of its Mo to the face's O, bonding of its Cl to the face's Mo and hydrogen bonding of its Cl to the face's H", "shortest_distances_Å": {"its Cl to the face's H": 2.22, "its Cl to the face's Mo": 2.59, "its Mo to the face's O": 1.89}, "height_of_its_Mo_above_the_undisturbed_layer's_highest_heavy_atom_Å": -0.4, "bader_charge_of_the_bound_molecule_e": -0.21, "notes": ["HSE06-D3(BJ)'s values are less sure, since the program warned of the bound precursor and the layer alone (dispersion reference change)."], "notes_on_the_results": {"doubts": ["The whole precursor also has a lower state between the inhibitors. In r²SCAN+rVV10 it lies at -1.58 eV from the gas, and a held structure on that way in at -1.00. The rates don't wait in it, and so may be too high where it's cool."]}}, "reactions": [{"sort": "exchange of its Cl with the face's O–H", "equation": "O–H* + MoCl₅ → O–MoCl₄* + HCl"}, {"sort": "scission of its Mo–Cl bond", "equation": "MoCl₅ → MoCl₄* + Cl*", "outcome": "DFT converged a saddle, which in the learned potential leads from the whole precursor to the products. The top of the way in is no saddle, but a structure with the precursor's bonds to the surface held as at the start of the learned potential's path, which was the highest point on its way in.", "doubts": ["Some of these results are doubtful; see the notes after them."], "values": [{"quantity": "energy of the saddle, from the layer and the gas apart", "eV": {"r²SCAN+rVV10": -0.65, "HSE06-D3(BJ)": -0.43, "optB88-vdW": -0.78, "rev-vdW-DF2": -0.52}, "agreement": "The slab's 4 methods with dispersion agree on the sign, and span 0.35 eV, or 54% of r²SCAN+rVV10's value."}, {"quantity": "barrier, from the bound precursor to the saddle", "eV": {"r²SCAN+rVV10": 0.79, "HSE06-D3(BJ)": 1.0, "optB88-vdW": 0.73, "rev-vdW-DF2": 0.72}, "agreement": "The slab's 4 methods with dispersion span 0.28 eV, or 35% of r²SCAN+rVV10's value."}, {"quantity": "that top less the same reaction's on the clean face, each from its own reactants apart, in its own cell and at its own best site, which needn't be the same one", "eV": {"r²SCAN+rVV10": 0.12, "HSE06-D3(BJ)": -0.01, "optB88-vdW": 0.1, "rev-vdW-DF2": 0.23}, "agreement": "The slab's 4 methods with dispersion lie on both sides of zero, and span 0.24 eV, or 200% of r²SCAN+rVV10's value."}, {"quantity": "reaction energy with all the products on the surface, from the layer and the gas apart", "eV": {"r²SCAN+rVV10": -1.19, "HSE06-D3(BJ)": -0.91, "optB88-vdW": -1.34, "rev-vdW-DF2": -1.15}, "agreement": "The slab's 4 methods with dispersion agree on the sign, and span 0.43 eV, or 36% of r²SCAN+rVV10's value."}], "notes": ["HSE06-D3(BJ)'s values are less sure, since the program warned of the reaction's top, the top of the way in, the products on the surface and the layer alone (dispersion reference change, gap may close)."], "states": [{"state": "the top of the way in", "energy_eV": -0.84, "height_of_its_Mo_above_the_undisturbed_layer's_highest_heavy_atom_Å": -0.4}, {"state": "the reaction's top", "energy_eV": -0.65, "lengths_Å": {"Mo140–O3": 1.87, "Cl142–Mo13": 3.1, "Mo140–Cl142": 2.53, "O3–Mo13": 1.92}, "height_of_its_Mo_above_the_undisturbed_layer's_highest_heavy_atom_Å": -0.2, "bonded_neighbours_Å": {"O3": "Mo140 1.87, Mo13 1.92", "Mo13": "O23 1.68, O35 1.80, O8 1.85, O3 1.92, O102 2.20", "Mo140": "O3 1.87, Cl143 2.29, Cl145 2.30, Cl144 2.32, Cl141 2.34, Cl142 2.53", "Cl142": "Mo140 2.53"}, "bader_charges_e": {"O3": -1.01, "Mo13": 2.77, "Mo140": 2.25, "Cl142": -0.6}, "moments_muB": {"cell": 1.0, "Mo140": 0.74, "Mo45": 0.46, "N114": -0.19, "N132": -0.18}, "gap_eV": {"r²SCAN+rVV10": 0.01, "HSE06-D3(BJ)": 0.04}, "dipole_e_Å": 0.76}, {"state": "the products on the surface", "energy_eV": -1.19, "lengths_Å": {"Mo140–O3": 1.71, "Cl142–Mo13": 2.38, "Mo140–Cl142": 4.02, "O3–Mo13": 2.25}, "height_of_its_Mo_above_the_undisturbed_layer's_highest_heavy_atom_Å": 0.7, "bonded_neighbours_Å": {"O3": "Mo140 1.71, Mo13 2.25", "Mo13": "O23 1.67, O35 1.79, O8 1.88, O3 2.25, O102 2.26, Cl142 2.38", "Mo140": "O3 1.71, Cl141 2.29, Cl144 2.30, Cl145 2.31, Cl143 2.32", "Cl142": "Mo13 2.38"}, "bader_charges_e": {"O3": -0.91, "Mo13": 2.69, "Mo140": 2.26, "Cl142": -0.54}, "moments_muB": {"cell": 1.0, "Mo140": 0.59, "Mo45": 0.54, "N114": -0.21, "N132": -0.19}, "gap_eV": {"r²SCAN+rVV10": 0.01, "HSE06-D3(BJ)": 0.05}, "dipole_e_Å": 0.81}], "notes_on_the_results": {"doubts": ["The search met a form of the layer that lies 0.37 eV below the one that it was given, and its energies count from that.", "The search drew one of the face's own O atoms 2.5 Å up in the products, and the energies include that. No barrier to that was calculated."]}}, {"sort": "an attack across the Si–O bond that anchors the inhibitor", "equation": "O–[C₄H₁₂NSi]* + MoCl₅ → O–MoCl₄* + [C₄H₁₂NSi]Cl", "outcome": "DFT converged a saddle. On the way in between the inhibitors, the potential found no hump that lay above both its own top of the reaction and a level 1.1 eV under the gas.", "doubts": ["Some of these results are doubtful; see the notes after them."], "values": [{"quantity": "energy of the saddle, from the layer and the gas apart", "eV": {"r²SCAN+rVV10": 0.25, "HSE06-D3(BJ)": 0.23, "optB88-vdW": 0.14, "rev-vdW-DF2": 0.36}, "agreement": "The slab's 4 methods with dispersion agree on the sign, and span 0.22 eV, or 88% of r²SCAN+rVV10's value."}, {"quantity": "barrier, from the bound precursor to the saddle", "eV": {"r²SCAN+rVV10": 1.69, "HSE06-D3(BJ)": 1.66, "optB88-vdW": 1.66, "rev-vdW-DF2": 1.6}, "agreement": "The slab's 4 methods with dispersion span 0.09 eV, or 5% of r²SCAN+rVV10's value."}, {"quantity": "reaction energy with all the products on the surface, from the layer and the gas apart", "eV": {"r²SCAN+rVV10": -0.48, "HSE06-D3(BJ)": -0.5, "optB88-vdW": -0.59, "rev-vdW-DF2": -0.31}, "agreement": "The slab's 4 methods with dispersion agree on the sign, and span 0.28 eV, or 58% of r²SCAN+rVV10's value."}, {"quantity": "reaction energy with its last product in the gas, from the layer and the gas apart", "eV": {"r²SCAN+rVV10": 0.27, "HSE06-D3(BJ)": 0.41, "optB88-vdW": 0.29, "rev-vdW-DF2": 0.25}, "agreement": "The slab's 4 methods with dispersion agree on the sign, and span 0.16 eV, or 59% of r²SCAN+rVV10's value."}], "notes": ["HSE06-D3(BJ)'s values are less sure, since the program warned of the reaction's top, the products on the surface, the surface without what leaves and the layer alone (dispersion reference change)."], "states": [{"state": "the reaction's top", "energy_eV": 0.25, "lengths_Å": {"Si104–Cl141": 2.24, "Mo140–O14": 1.9, "Si104–O14": 1.95, "Mo140–Cl141": 2.57}, "height_of_its_Mo_above_the_undisturbed_layer's_highest_heavy_atom_Å": -0.3, "other_changes_among_the_surface's_own_bonds": "Mo17–N114 formed, and Mo17–O20 and O26–Mo41 parted", "bonded_neighbours_Å": {"O14": "Mo140 1.90, Mo17 2.19, Si104 1.95", "Si104": "C109 1.85, C105 1.88, N114 1.87, O14 1.95, Cl141 2.24", "Mo140": "O14 1.90, Cl145 2.25, Cl144 2.27, Cl142 2.30, Cl143 2.41, Cl141 2.57", "Cl141": "Si104 2.24, Mo140 2.57"}, "bader_charges_e": {"O14": -1.22, "Si104": 2.99, "Mo140": 2.21, "Cl141": -0.67}, "moments_muB": {"cell": 1.0, "Mo140": 0.8}, "gap_eV": {"r²SCAN+rVV10": 0.31, "HSE06-D3(BJ)": 1.14}, "dipole_e_Å": 0.65}, {"state": "the products on the surface", "energy_eV": -0.48, "lengths_Å": {"Si104–Cl141": 2.1, "Mo140–O14": 1.78, "Si104–O14": 3.01, "Mo140–Cl141": 2.91}, "height_of_its_Mo_above_the_undisturbed_layer's_highest_heavy_atom_Å": -0.2, "other_changes_among_the_surface's_own_bonds": "Mo17–N114 formed, and Mo17–O20 and O26–Mo41 parted", "bonded_neighbours_Å": {"O14": "Mo140 1.78, Mo17 2.03", "Si104": "N114 1.83, C109 1.83, C105 1.84, Cl141 2.10", "Mo140": "O14 1.78, Cl145 2.24, Cl144 2.29, Cl142 2.32, Cl143 2.42, Cl141 2.91", "Cl141": "Si104 2.10, Mo140 2.91"}, "bader_charges_e": {"O14": -1.01, "Si104": 2.98, "Mo140": 2.23, "Cl141": -0.75}, "moments_muB": {"cell": 1.0, "Mo140": 0.79}, "gap_eV": {"r²SCAN+rVV10": 0.26, "HSE06-D3(BJ)": 1.06}, "dipole_e_Å": 0.45}, {"state": "the surface without what leaves", "energy_eV": 0.27, "lengths_Å": {"Mo140–O14": 1.78}, "height_of_its_Mo_above_the_undisturbed_layer's_highest_heavy_atom_Å": -2.7, "other_changes_among_the_surface's_own_bonds": "Mo17–O20 parted", "bonded_neighbours_Å": {"O14": "Mo140 1.78, Mo17 2.02", "Mo140": "O14 1.78, Cl142 2.25, Cl144 2.26, Cl143 2.26, Cl145 2.50"}, "bader_charges_e": {"O14": -0.96, "Mo140": 2.17}, "moments_muB": {"cell": 1.0, "Mo140": 0.9}, "gap_eV": {"r²SCAN+rVV10": 0.03, "HSE06-D3(BJ)": 0.41}, "dipole_e_Å": 1.02}], "notes_on_the_results": {"doubts": ["Its saddle wasn't followed down to the reactants and the products."]}}], "rates": {"celsius": [250, 400, 550], "gas_pressure_Pa": 10, "log10_collisions_with_a_site_per_second": [4.1, 4.1, 4.0], "the_whole_molecule": {"vibrations": "estimated", "entropy_of_adsorption_J_per_mol_K_at_400_C_and_1_bar": -181, "desorption": {"log10_prefactor_per_second_at_400_C": 17.3, "arrhenius_activation_energy_eV_at_400_C": {"r²SCAN+rVV10": 1.38, "rev-vdW-DF2": 1.18, "optB88-vdW": 1.45, "HSE06-D3(BJ)": 1.37}, "log10_rate_constant_per_second": {"r²SCAN+rVV10": [4.0, 7.0, 8.8], "rev-vdW-DF2": [6.0, 8.5, 10.1], "optB88-vdW": [3.3, 6.4, 8.4], "HSE06-D3(BJ)": [4.1, 7.0, 8.9], "spread": [2.7, 2.1, 1.7]}}, "log10_share_of_sites_taken_if_it_did_not_react": {"r²SCAN+rVV10": [-0.2, -2.9, -4.8], "rev-vdW-DF2": [-1.8, -4.4, -6.1], "optB88-vdW": [-0.1, -2.4, -4.4], "HSE06-D3(BJ)": [-0.3, -2.9, -4.8], "spread": [1.7, 2.0, 1.7]}}, "reactions": [{"equation": "O–H* + MoCl₅ → O–MoCl₄* + HCl"}, {"equation": "MoCl₅ → MoCl₄* + Cl*", "note": "By r²SCAN+rVV10 at 250 °C its product mostly falls back, so its rate rests on the assumed further step, and would be higher if that is quicker.", "vibrations": "estimated", "over_its_transition_state_from_the_bound_molecule": {"log10_prefactor_per_second_at_400_C": 13.2, "log10_rate_constant_per_second": {"r²SCAN+rVV10": [4.2, 6.2, 7.4], "rev-vdW-DF2": [4.9, 6.7, 7.9], "optB88-vdW": [4.7, 6.6, 7.8], "HSE06-D3(BJ)": [2.2, 4.6, 6.2], "spread": [2.7, 2.1, 1.7]}}, "log10_rate_per_site_per_second_if_it_were_the_only_reaction": {"r²SCAN+rVV10": [-2.7, -4.8, -6.4], "rev-vdW-DF2": [-2.7, -5.1, -6.6], "optB88-vdW": [-1.7, -3.7, -5.4], "HSE06-D3(BJ)": [-5.3, -6.9, -8.1], "spread": [3.6, 3.2, 2.7]}}, {"equation": "O–[C₄H₁₂NSi]* + MoCl₅ → O–MoCl₄* + [C₄H₁₂NSi]Cl, where the inhibitor's group is in square brackets", "vibrations": "estimated", "over_its_transition_state_from_the_bound_molecule": {"log10_prefactor_per_second_at_400_C": 13.2, "log10_rate_constant_per_second": {"r²SCAN+rVV10": [-3.6, 0.1, 2.5], "rev-vdW-DF2": [-2.8, 0.8, 3.0], "optB88-vdW": [-3.3, 0.4, 2.7], "HSE06-D3(BJ)": [-3.4, 0.3, 2.7], "spread": [0.8, 0.7, 0.5]}}, "log10_rate_per_site_per_second_if_it_were_the_only_reaction": {"r²SCAN+rVV10": [-3.9, -2.8, -2.3], "rev-vdW-DF2": [-4.6, -3.7, -3.0], "optB88-vdW": [-3.3, -2.0, -1.6], "HSE06-D3(BJ)": [-3.6, -2.6, -2.2], "spread": [1.3, 1.7, 1.4]}}]}, "notes_on_the_results": {"doubts": ["D3's coefficients for Mo switch near these structures, by a step of about 0.17 eV for each such atom, so HSE06-D3(BJ)'s values are less sure."]}}, "run_times": ["annealing of the layer with the learned potential PET-MAD and D3(BJ), 2 runs (139 to 156 atoms): 552 to 810 s each on 16 vCPUs (AMD EPYC).", "search for the precursor's poses on the layer with the learned potential PET-MAD and D3(BJ), 2 runs (145 to 162 atoms): 937 to 1,036 s each on 16 vCPUs (AMD EPYC).", "search for the precursor's reaction in the layer with the learned potential PET-MAD and D3(BJ), 6 runs (145 to 162 atoms): 2,264 to 4,284 s each on 16 vCPUs (AMD EPYC, Intel Xeon).", "r²SCAN+rVV10 relaxation of a molecule in the DFT code, with the learned potential PET-MAD choosing the steps, 4 runs (2 to 19 atoms): 15 to 104 s each on 8 vCPUs (AMD EPYC).", "r²SCAN+rVV10 single point of a molecule in the DFT code, with a search for lower electronic states, 4 runs (2 to 19 atoms): 16 to 59 s each on 8 vCPUs (AMD EPYC).", "r²SCAN+rVV10 relaxation, with the learned potential PET-MAD choosing the steps, 31 runs (126 to 162 atoms): 94 to 3,591 s each on 16 vCPUs (AMD EPYC, Intel Xeon).", "anneals by molecular dynamics, and relaxations with a learned potential, and not DFT, 10 runs (145 to 162 atoms): 79 to 237 s each on one shared H100.", "r²SCAN+rVV10 single point, with a search for lower electronic states, 26 runs (126 to 162 atoms): 184 to 2,002 s each on 16 vCPUs (AMD EPYC, Intel Xeon).", "r²SCAN+rVV10 search for a saddle in the DFT code, with the learned potential PET-MAD choosing the steps, 10 runs (145 to 162 atoms): 478 to 4,766 s each on 16 vCPUs (AMD EPYC, Intel Xeon).", "rev-vdW-DF2 single point, with a search for lower electronic states, 4 runs (139 to 156 atoms): 58 to 218 s each on 16 vCPUs (AMD EPYC, Intel Xeon).", "optB88-vdW single point, with a search for lower electronic states, 4 runs (139 to 156 atoms): 76 to 165 s each on 16 vCPUs (AMD EPYC, Intel Xeon).", "HSE06-D3(BJ) single point, with a search for lower electronic states, 4 runs (139 to 156 atoms): 479 to 1,270 s each on 16 vCPUs (AMD EPYC, Intel Xeon).", "rev-vdW-DF2 single point of a molecule in the DFT code, with a search for lower electronic states, 4 runs (2 to 19 atoms): 15 to 60 s each on 8 vCPUs (AMD EPYC, Intel Xeon).", "optB88-vdW single point of a molecule in the DFT code, with a search for lower electronic states, 4 runs (2 to 19 atoms): 11 to 61 s each on 8 vCPUs (AMD EPYC, Intel Xeon).", "HSE06-D3(BJ) single point of a molecule in the DFT code, with a search for lower electronic states (6 atoms): 16 s on one H200.", "HSE06-D3(BJ) single point of a molecule in the DFT code, with a search for lower electronic states (2 atoms): 14 s on 8 vCPUs (AMD EPYC).", "HSE06-D3(BJ) single point of a molecule in the DFT code, with a search for lower electronic states, 2 runs (19 atoms): 43 to 65 s each on 16 vCPUs (AMD EPYC).", "rev-vdW-DF2 single points on 9 structures in the DFT code, with a search for lower electronic states (162 atoms): 3,717 s on 16 vCPUs (Intel Xeon).", "optB88-vdW single points on 9 structures in the DFT code, with a search for lower electronic states (162 atoms): 6,563 s on 16 vCPUs (Intel Xeon).", "HSE06-D3(BJ) single points on 9 structures in the DFT code, with a search for lower electronic states (162 atoms): 34,878 s on 16 vCPUs (Intel Xeon).", "r²SCAN+rVV10 force constants by finite differences in the DFT code, 6 runs (139 to 162 atoms): 170 to 3,122 s each on 16 vCPUs (AMD EPYC, Intel Xeon).", "r²SCAN+rVV10 force constants by finite differences in the DFT code (6 atoms): 446 s on 8 vCPUs (AMD EPYC).", "r²SCAN+rVV10 held relaxation, with the learned potential PET-MAD choosing the steps, 3 runs (145 atoms): 853 to 1,570 s each on 16 vCPUs (Intel Xeon).", "rev-vdW-DF2 single points on 13 structures in the DFT code, with a search for lower electronic states (145 atoms): 6,821 s on 16 vCPUs (Intel Xeon).", "optB88-vdW single points on 13 structures in the DFT code, with a search for lower electronic states (145 atoms): 3,401 s on 16 vCPUs (Intel Xeon).", "HSE06-D3(BJ) single points on 13 structures in the DFT code, with a search for lower electronic states (145 atoms): 11,093 s on 16 vCPUs (AMD EPYC).", "search for the precursor's way in between the inhibitors with the learned potential PET-MAD and D3(BJ) (145 atoms): 983 s on 16 vCPUs (AMD EPYC)."]}